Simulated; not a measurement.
{"formula": "La2AgZn4In3", "space_group": "P-4m2", "property": "electric field gradients and quadrupole couplings", "method": {"name": "r²SCAN", "program": "dft", "known_error": "In our tests on 74 crystals, 83 quadrupole couplings of various elements lay typically 10% from the measured ones, and within 25% four times in five, though small ones can be far off."}, "notes": ["The gradients are for atoms at rest. Vzz is the tensor's principal value of largest size. A coupling is the size of eQVzz/h, for the isotope's tabulated quadrupole moment Q (Stone, IAEA, INDC(NDS)-0833, 2021). A site's number counts its element's sites in the structure's order.", "Spin–orbit coupling is left out, which can move the gradients at and beside In. In our tests it moved some heavy elements' by next to nothing, and Bi's in Bi₂Se₃ by over half.", "At La, Ag, Zn1, Zn2 and Zn3, a coarser mesh of k-points may change the gradient by up to a quarter, or by 0.04 × 10²¹ V/m² where it is small."], "caution": "Some of these results are doubtful; see the notes after them.", "structure": {"cell": {"a": 4.504, "c": 11.033}, "sites": [["La", "2g", 0, 0.5, 0.253], ["Ag", "1a", 0, 0, 0], ["Zn", "1c", 0.5, 0.5, 0.5], ["Zn", "1d", 0, 0, 0.5], ["Zn", "2g", 0, 0.5, 0.8691], ["In", "1b", 0.5, 0.5, 0], ["In", "2g", 0, 0.5, 0.634]], "relaxed_in": "r²SCAN", "starting_structure": "a calculated one from the Alexandria database"}, "values": {"sites": {"La": {"Vzz_1e21_V_per_m2": 5.5, "asymmetry": 0.47, "isotope": "139La", "quadrupole_coupling_size_MHz": 27.4, "highest_NQR_line_MHz": 5.74}, "Ag": {"Vzz_1e21_V_per_m2": -1.46, "asymmetry": 0.0}, "Zn1": {"Vzz_1e21_V_per_m2": -3.62, "asymmetry": 0.0, "isotope": "67Zn", "quadrupole_coupling_size_MHz": 10.7, "highest_NQR_line_MHz": 3.2}, "Zn2": {"Vzz_1e21_V_per_m2": -2.97, "asymmetry": 0.0, "isotope": "67Zn", "quadrupole_coupling_size_MHz": 8.76, "highest_NQR_line_MHz": 2.63}, "Zn3": {"Vzz_1e21_V_per_m2": -0.77, "asymmetry": 0.2, "isotope": "67Zn", "quadrupole_coupling_size_MHz": 2.28, "highest_NQR_line_MHz": 0.68}, "In1": {"Vzz_1e21_V_per_m2": -7.44, "asymmetry": 0.0, "Vzz_axis": "along c", "isotope": "115In", "quadrupole_coupling_size_MHz": 139, "highest_NQR_line_MHz": 23.2}, "In2": {"Vzz_1e21_V_per_m2": 2.35, "asymmetry": 0.23, "Vzz_axis": "along c (towards a neighbouring Zn)", "isotope": "115In", "quadrupole_coupling_size_MHz": 43.9, "highest_NQR_line_MHz": 7.28}}}, "ground_state": {"method": "r²SCAN", "program": "dft", "energy_above_hull_meV_per_atom": 33, "magnetic_order": "none"}, "notes_on_the_results": {"notes": ["At In2, a coarser mesh of k-points changes the gradient by 7%.", "By Löwdin's projections, In1's p orbital along the axis of Vzz holds 1.03 electrons, and the two across it 1.00 each on average; In2's p orbital along the axis of Vzz holds 1.02 electrons, and the two across it 1.03 each on average. These counts move charge from anions to cations, so they compare only between sites with like neighbours, and to about 0.03 electron. In our tests an imbalance of under 0.2 electron followed the gradient poorly."]}, "run_times": {"this_property": ["r²SCAN single point with electric field gradients (10 atoms, 1,690 k-points): 40 s on 16 vCPUs (AMD EPYC).", "r²SCAN single point with electric field gradients (10 atoms, 784 k-points): 61 s on 4 vCPUs (AMD EPYC).", "r²SCAN single point (10 atoms, 384 k-points): 46 s on 4 vCPUs (AMD EPYC).", "Together these used 18 vCPU-minutes."]}}